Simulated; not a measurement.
{"formula": "ScRhIn", "space_group": "Cmcm", "property": "Bader charges", "method": {"name": "r²SCAN, with Bader's analysis of the density", "program": "our DFT code", "known_error": "In our tests on over 100 crystals, our DFT code's and VASP's mean charges of an element differed by 0.01 e in the median, and by about 0.3 e at most, in perchlorates, where our DFT code's match a calculation with all the electrons."}, "notes": ["A Bader charge is not an oxidation state: in a salt it's usually smaller, and in an alloy it also counts how the atoms share the space.", "Our own script averages the atoms' charges, and gives any maximum of the density on a bond between two like atoms of a non-metal or metalloid to those atoms.", "Electrons between the atoms, as in an electride, count as an atom's unless the density has a maximum there."], "structure": {"cell": {"a": 4.275, "b": 11.977, "c": 4.411}, "sites": [["Sc", "4c", 0, 0.113, 0.25], ["Rh", "4c", 0, 0.7553, 0.25], ["In", "4c", 0, 0.4, 0.25]], "relaxed_in": "r²SCAN", "starting_structure": "a calculated one from the Alexandria database"}, "values": {"mean_charges_e": {"Sc": 1.5, "Rh": -1.15, "In": -0.35}, "mean_basin_volumes_Å3": {"Sc": 11.7, "Rh": 20.7, "In": 24.0}}, "ground_state": {"method": "r²SCAN", "program": "our DFT code", "energy_above_hull_meV_per_atom": 73, "magnetic_order": "none"}, "run_times": {"this_property": ["Our DFT code, r²SCAN single point with Bader charges (6 atoms, 864 k-points): 21 s on 4 vCPUs (Intel Xeon)."]}}